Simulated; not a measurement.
{"formula": "Mg3MoO6", "space_group": "R3", "property": "Seebeck coefficient against doping and temperature", "of": {"carriers": "electrons"}, "method": {"name": "Boltzmann equation at a constant relaxation time, on r²SCAN's bands with spin–orbit coupling", "program": "Our DFT code and BoltzTraP2 26.3.1", "known_error": "In our only tests with gaps over 1 eV in r²SCAN, on three oxides and TiCoSb, whose gaps reach 2.2 eV, it fell short of all 14 measured coefficients, typically by a third."}, "notes": ["BoltzTraP2 interpolated the bands from 207 k-points that symmetry leaves distinct, and misses further points near the edges by about 1 meV.", "Each mass is that of one parabolic band with as many electrons and the same conductivity or Seebeck coefficient.", "The values without an axis are for grains of all orientations side by side.", "While one sign of carrier conducts, the coefficient depends on how the relaxation time changes with energy, and not on its length. The second set of values has scattering in proportion to the density of states, which in doped crystals missed measurements by more, nearly always falling short, and sometimes had the wrong sign.", "Doping only moves the Fermi level in the static crystal's bands, which is crude at 10²¹ per cm³. Phonon drag and polarons are left out, and whether the crystal can be so doped or so heated isn't calculated.", "The remaining notes are on the crystal's structure and ground state.", "The gap in r²SCAN is typically 20 to 30% too narrow, by our tests."], "caution": "Some of these results are doubtful; see the notes after them.", "values": {"net_doping_per_cm3": [1e+18, 1e+19, 1e+20, 1e+21], "seebeck_coefficient_microvolt_per_K": {"300 K": [-730, -531, -335, -154], "600 K": [-808, -610, -411, -216], "900 K": [-846, -647, -449, -251]}, "seebeck_coefficient_with_scattering_by_density_of_states_microvolt_per_K": {"300 K": [-660, -462, -267, -91], "600 K": [-752, -553, -356, -163], "900 K": [-802, -604, -406, -210]}, "seebeck_coefficient_by_axis_microvolt_per_K": {"a": {"300 K": [-731, -533, -336, -155], "600 K": [-805, -607, -409, -212], "900 K": [-838, -640, -441, -243]}, "c": {"300 K": [-720, -522, -326, -149], "600 K": [-826, -628, -431, -241], "900 K": [-889, -690, -492, -298]}}, "conductivity_over_relaxation_time_1e18_per_ohm_m_s": {"300 K": [0.0092, 0.092, 0.91, 8.2], "600 K": [0.006, 0.06, 0.6, 5.5], "900 K": [0.0042, 0.042, 0.42, 3.9]}, "conductivity_over_relaxation_time_by_axis_1e18_per_ohm_m_s": {"a": {"300 K": [0.012, 0.12, 1.2, 11], "600 K": [0.0079, 0.079, 0.79, 7.2], "900 K": [0.0054, 0.054, 0.53, 5.0]}, "c": {"300 K": [0.0034, 0.034, 0.34, 2.9], "600 K": [0.0023, 0.023, 0.23, 2.1], "900 K": [0.0019, 0.019, 0.18, 1.8]}}, "fermi_level_above_the_conduction_band_bottom_eV": {"300 K": [-0.16, -0.1, -0.04, 0.04], "600 K": [-0.38, -0.26, -0.14, -0.01], "900 K": [-0.62, -0.45, -0.27, -0.08]}, "conductivity_mass_in_electron_masses": {"300 K": [3.1, 3.1, 3.1, 3.5], "600 K": [4.7, 4.7, 4.7, 5.1], "900 K": [6.7, 6.7, 6.8, 7.2]}, "seebeck_mass_in_electron_masses": {"300 K": [6.2, 6.2, 6.2, 6.4], "600 K": [5.7, 5.7, 5.7, 5.5], "900 K": [5.1, 5.1, 5.1, 4.9]}, "highest_power_factor_over_relaxation_time_1e10_W_per_m_K2_s": {"300 K": 19, "600 K": 26, "900 K": 25}, "doping_at_that_power_factor_per_cm3": {"300 K": 9e+20, "600 K": 1e+21, "900 K": 1e+21}, "seebeck_coefficient_at_that_power_factor_microvolt_per_K": {"300 K": -160, "600 K": -216, "900 K": -251}, "gap_of_these_bands_eV": 2.79}, "structure": {"cell": {"a": 5.125, "c": 13.8}, "sites": [["Mg", "3a", 0, 0, 0], ["Mg", "3a", 0, 0, 0.2163], ["Mg", "3a", 0, 0, 0.505], ["Mo", "3a", 0, 0, 0.7085], ["O", "9b", 0.034, 0.3337, 0.7737], ["O", "9b", 0.0453, 0.6736, 0.2799]], "relaxed_in": "r²SCAN", "starting_structure": "a calculated one from the Alexandria database"}, "ground_state": {"method": "r²SCAN", "program": "our DFT code", "energy_above_hull_meV_per_atom": 44, "magnetic_order": "none"}, "repeats": [{"of": "Boltzmann transport at a constant relaxation time", "report": ["It rests on VASP's bands in r²SCAN, with spin–orbit coupling. Only the bands were repeated. Any amount by which they were moved apart is set by the first code's gaps, and is unchecked. The interpolation, the sums and what is assumed of the scattering are the same for both codes.", "The bands then have a gap of 2.78 eV.", "At the same dopings, the Seebeck coefficients in μV/K are −729, −531, −334 and −154 at 300 K; −807, −609, −411 and −216 at 600 K; −845, −647, −448 and −251 at 900 K.", "The doped conductivities over the relaxation time, in 10¹⁸/(Ω m s), are 0.0092, 0.092, 0.91 and 8.2 at 300 K; 0.0061, 0.061, 0.61 and 5.6 at 600 K; 0.0043, 0.043, 0.42 and 4.0 at 900 K."], "run_times": {"this_calculation": ["BoltzTraP2, band interpolation and Boltzmann transport (10 atoms, 22 bands, 207 irreducible k-points): 11 s on 4 vCPUs (AMD EPYC).", "BoltzTraP2, band interpolation and search for valleys (10 atoms, 22 bands, 207 irreducible k-points): 3 s on 4 vCPUs (AMD EPYC)."]}}], "notes_on_the_results": {"notes": ["The bands have a gap of 2.79 eV, against a gap of 2.82 eV without spin–orbit coupling.", "Within 0.3 eV of their bottom, the conduction bands have minima at the zone-boundary point k = (0.5, 0, 0.5) (3 valleys), at Γ (one valley, 0.13 eV higher), at a point near k = (0.44, −0.26, 0.67) (6 valleys, in one spin–orbit branch, 0.25 eV higher) and at the zone-boundary point k = (0.5, 0, 0.5) (3 valleys, in one spin–orbit branch, 0.30 eV higher). Here k is in the reciprocal axes of the conventional cell. Valleys with a barrier of under 15 meV between them count as one. Where the coupling parts the spins, a valley that is named for a point may lie beside it.", "The highest power factor is sought among the dopings of 10¹⁷ to 10²¹ per cm³ that give the coefficient the carriers' own sign, and leave the Fermi level within 0.5 eV of the gap. At 600 and 900 K it is still rising at one of those limits."]}, "run_times": {"this_property": ["Our DFT code, r²SCAN+SOC single point with band energies, 2 runs (10 atoms, 98 k-points): 12 s (bands at 74 k-points) and 19 s (bands at 173 k-points) on 16 vCPUs (AMD EPYC).", "BoltzTraP2, band interpolation and Boltzmann transport (10 atoms, 22 bands, 207 irreducible k-points): 14 s on 4 vCPUs (AMD EPYC).", "BoltzTraP2, band interpolation and search for valleys (10 atoms, 22 bands, 207 irreducible k-points): 4 s on 4 vCPUs (AMD EPYC).", "Together these used 9.5 vCPU-minutes."]}}